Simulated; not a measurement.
{"formula": "Sc8C3OS3", "space_group": "R-3m", "property": "relaxed structure and formation energy", "method": {"name": "r²SCAN", "program": "dft", "known_error": "On compounds other than oxides and halides in our tests, it missed measured formation enthalpies by 0.06 eV per atom and volumes by 1.6% on average. Its competing phases and elements may have used any of our builds. Put on one zero, their energies agreed within 0.13 meV per atom in nine of ten, but about one magnetic run in fifty ended in another state."}, "notes": ["A learned potential took the relaxation's first steps, and DFT finished it. No distortion of lower symmetry was looked for, except any that an order of spins or orbitals brings, so the crystal may be unstable against one.", "The hull is built from a list of measured and predicted phases of these elements, in the same method. Most of those were relaxed by a learned potential and then loosely by DFT, which in a few left the potential's cell as it was.", "In our tests the cohesive energies of 22 transition metals missed by 0.4 eV per atom on average, and a compound carries its elements' errors in proportion.", "The states at the Fermi level are averaged over about 0.1 eV.", "A label such as Sc1 counts that element's sites, in the structure's order.", "The formation energy is relative to hcp Sc (ferromagnetic in r²SCAN, unlike the real metal; the moments lower that metal by about 40 meV per Sc atom), graphite, O₂ molecules and orthorhombic S₈.", "Our list of phases has no other structure of this formula, so none was compared."], "structure": {"cell": {"a": 6.802, "c": 17.426}, "sites": [["Sc", "6c", 0, 0, 0.2364], ["Sc", "18h", 0.1627, 0.8373, 0.0964], ["C", "9d", 0.5, 0, 0.5], ["O", "3b", 0, 0, 0.5], ["S", "9e", 0.5, 0, 0]], "relaxed_in": "r²SCAN", "before_relaxation": {"source": "a calculated one from the Alexandria database", "space_group": "R-3m", "cell": {"a": 6.817, "c": 17.48}, "sites": [["Sc", "6c", 0, 0, 0.2365], ["Sc", "18h", 0.1626, 0.8374, 0.0963], ["C", "9d", 0.5, 0, 0.5], ["O", "3b", 0, 0, 0.5], ["S", "9e", 0.5, 0, 0]]}}, "values": {"formation_energy_eV_per_atom": -1.671, "energy_above_hull_meV_per_atom": 27, "cohesive_energy_eV_per_atom": 6.12, "band_gap_eV": 0.0, "states_at_fermi_level_per_eV_per_atom": 0.35, "unenhanced_sommerfeld_coefficient_mJ_per_K2_per_mol_of_atoms": 0.83, "density_g_per_cm3": 3.62, "volume_Å3_per_atom": 15.52, "magnetic_order": "none", "dimensions_of_bonding": 3, "is_polar": false, "nearest_neighbours_Å": {"Sc–C": 2.3, "Sc–O": 2.35, "Sc–S": 2.59}, "neighbours": {"Sc1": "3 C at 2.31 Å, 3 S at 2.59 Å and 3 Sc at 3.10 Å [ScC₃S₃ octahedron, angles 82 to 95°]", "Sc2": "2 C at 2.30 Å, 1 O at 2.35 Å, 2 S at 2.60 Å and 9 Sc at 3.10 to 3.48 Å", "C": "6 Sc (4 at 2.30 and 2 at 2.31 Å)", "O": "6 Sc at 2.35 Å", "S": "6 Sc (2 at 2.59 and 4 at 2.60 Å)"}, "lowest_mixture_of_other_formulas": [{"formula": "Sc3CS2", "space_group": "C2/m", "share_of_atoms": 0.5, "formation_energy_eV_per_atom": -1.777, "structure_is_by_analogy": true}, {"formula": "Sc2CO", "space_group": "I4_1/amd", "share_of_atoms": 0.267, "formation_energy_eV_per_atom": -2.146, "structure_is_from": "our own calculations"}, {"formula": "Sc6C3S2", "space_group": "C2/m", "share_of_atoms": 0.183, "formation_energy_eV_per_atom": -1.3, "structure_is_from": "Alexandria"}, {"formula": "Sc", "share_of_atoms": 0.05}], "energy_above_that_mixture_meV_per_atom": 27}, "notes_on_the_results": {"notes": ["Through its 3 C and 3 S, Sc1 shares edges with 12 Sc, and corners with 6 Sc (Sc–C/S–Sc 180°). Through its 2 C, 1 O and 2 S, Sc2 shares edges with 8 Sc, and corners with 9 Sc (Sc–C/S/O–Sc 93 to 180°).", "No lower state came from starting with parallel spins."]}, "run_times": {"relaxation_and_ground_state": ["The learned potential PET-MAD, first guess at the structure, which DFT may not use (15 atoms): 11 s on 4 vCPUs (AMD EPYC).", "r²SCAN single point, 4 runs (15 atoms): from 8 s (5×5×5 k-mesh, light settings) to 18 s (5×5×5 k-mesh, spin-polarised, light settings) on 4 vCPUs (AMD EPYC), summing to 58 s.", "r²SCAN single point (15 atoms, 432 k-points): 8 s on 16 vCPUs (AMD EPYC).", "r²SCAN relaxation (15 atoms, 6×6×6 k-mesh, 6 steps): 10 s on 16 vCPUs (AMD EPYC).", "r²SCAN single point with band energies (15 atoms, 6×6×6 k-mesh, bands at 111 k-points): 13 s on 16 vCPUs (AMD EPYC).", "Together these used 13 vCPU-minutes."]}}